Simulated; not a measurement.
{"formula": "Fe", "space_group": "Fd-3m", "property": "magnetic ground state among collinear orders", "method": {"name": "r²SCAN", "program": "dft", "known_error": "On metals of V to Ni other than oxides and halides in our tests, it told rightly whether a magnet has a net moment or is an antiferromagnet in 82 of 96, made strong magnets' net moments 14% too large on average, and gave moments to 13 of 22 that have no magnetic order. Its competing phases and elements may have used any of our builds. Put on one zero, their energies agreed within 0.13 meV per atom in nine of ten, but about one magnetic run in fifty ended in another state."}, "notes": ["The moments are spins alone, and a site's is that within a sphere whose radius is about 0.4 of its atom's shortest bond.", "A label such as Fe1 counts that element's sites, in the structure's order.", "The polarisation is averaged over about 0.1 eV.", "Moments that are too large can reverse the polarisation's sign, as they do in iron.", "In our tests r²SCAN made most magnetic metals' net moments too large, a few by over half. A weak moment can be several times too large, and even a large one may not be real."], "caution": "Some of these results are doubtful; see the notes after them.", "structure": {"origin_choice": 2, "cell": {"a": 6.66}, "sites": [["Fe", "8a", 0.125, 0.125, 0.125], ["Fe", "16d", 0.5, 0.5, 0.5]], "relaxed_in": "r²SCAN", "starting_structure": "a calculated one from the Alexandria database"}, "values": {"magnetic_order": "ferromagnetic", "kind_of_order_is_decided_in_this_method": true, "net_moment_μB_per_formula_unit": 2.71, "magnetisation_T": 2.56, "site_moments_μB": {"Fe1": 3.14, "Fe2": 2.7}, "spin_polarisation_at_fermi_level_percent": 25, "list_of_orders": [{"order": "parallel spins", "energy_meV_per_magnetic_atom": 0}, {"order": "spins opposed in none of the Fe2–Fe2 pairs at 2.35 Å and half of the Fe1–Fe2 pairs at 2.76 Å", "energy_meV_per_magnetic_atom": 250}, {"order": "spins opposed in half of the Fe2–Fe2 pairs at 2.35 Å and 1/4 of the Fe1–Fe2 pairs at 2.76 Å", "energy_meV_per_magnetic_atom": 267}]}, "measured": ["Measured on Fe (Im-3m): saturation magnetisation 2.15 T (0.01% C).", "Measured on Fe (Im-3m): saturation magnetisation 2.202 T.", "Measured on Fe (phase not stated): saturation magnetisation 2.18 T (77 K).", "Measured on Fe (Im-3m): saturation moment per atom 2.216 μB (near 0 K).", "Measured on Fe (Im-3m): saturation moment per atom 2.2 μB (bulk).", "Measured on Fe (Im-3m): saturation moment per atom 2.22 μB (ground state)."], "ground_state": {"method": "r²SCAN", "program": "dft", "energy_above_hull_meV_per_atom": 128}, "notes_on_the_results": {"notes": ["By their coarse meshes of k-points, the list's energies can be several meV off.", "Another structure of this formula, a measured one (COD 9006587) in space group Im-3m, lies 128 meV per atom below the crystal.", "This is the lowest state found from seven collinear starts. The list's distances and energies, per Fe, are from rougher runs with fewer k-points, on the structure relaxed from parallel spins. The list leaves out further states, from +348 up."]}}